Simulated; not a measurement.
{"formula": "Na2Ca3B5O8(SO4)2(OH)2Cl", "space_group": "C2/c", "property": "point defect", "of": {"defect": "O vacancy", "site": ["O", "8f", 0.22, 0.0338, 0.3891]}, "method": {"name": "r²SCAN supercell at one k-point, searched from several starting structures in PBEsol, corrected for its size, and set against HSE06's band edges", "program": "VASP 6.6.1, with our DFT code for the band edges and the permittivity, and pydefect 0.10.1 for the correction", "known_error": "Seven anion vacancies' levels were 0.6 eV from measured ones on average; formation energies were 0.5 eV off for Schottky and Frenkel pairs, nearly all in halides, and a like calculation of neutral oxygen vacancies was 0.8 eV off."}, "notes": ["Charges from +2 to 0 were calculated, in a supercell of 198 atoms whose images lie 10.1 Å apart. There, at one mean-value k-point, away from Γ, VASP relaxed ten defect structures with PBEsol, and then, with r²SCAN, the best at each charge that the defect held. A relaxation stops, often at its first step in the second functional, once it is predicted to gain under 4 meV more in the first or 8 meV in the second, and that gain is counted. One that runs out of steps may have up to 50 meV left. The size correction (after Kumagai and Oba) uses a static permittivity of 6.8 to 7.9 by axis. Of three sites it is on the one that is lowest at a charge of +2, by 0.81 and 1.00 eV in PBEsol. Its other charges were started only there, and on another site its levels may differ. Of the nine sites that O has, only three were calculated.", "The remaining notes are on the crystal's structure and ground state.", "The gap in r²SCAN is typically 20 to 30% too narrow, by our tests."], "caution": "Some of these results are doubtful; see the notes after them.", "values": {"host_band_gap_eV": 7.51, "stable_charges": [2, 0], "further_charges_may_be_stable": true, "transition_levels": [{"charges": "+2/0", "above_valence_band_eV": 2.77, "below_conduction_band_eV": 4.74}], "formation_energy_with_fermi_level_at_valence_band_top_eV": {"+2": -3.42, "0": 2.11}, "formation_energy_with_fermi_level_in_mid_gap_eV": 2.11, "growth_for_these_energies": {"favours_the_defect": "most", "chemical_potentials_from_elements_at_0_K_eV": {"O": -1.9}, "in_equilibrium_with": ["H₂ gas at 1000 K and 1 bar", "solid NaCl from the Materials Project", "solid CaSO₄ from the Materials Project", "solid Ca₂B₈O₁₃(OH)₂ from the Materials Project", "solid Na₂Ca(SO₄)₂ from the Materials Project", "solid Ca₂B₆O₁₁ from the Materials Project"]}, "opposite_growth": {"chemical_potentials_from_elements_at_0_K_eV": {"O": -1.1}, "in_equilibrium_with": ["O₂ gas at 1000 K and 1 bar"], "adds_to_formation_energy_eV": 0.8}}, "structure": {"cell": {"a": 10.088, "b": 7.825, "c": 18.704, "beta": 92.82}, "sites": [["Na", "8f", 0.157, 0.2775, 0.0764], ["Ca", "4e", 0, 0.3928, 0.25], ["Ca", "8f", 0.0879, 0.2595, 0.5975], ["H", "8f", 0.1523, 0.0551, 0.423], ["B", "4e", 0, 0.8067, 0.25], ["B", "8f", 0.1658, 0.0137, 0.8175], ["B", "8f", 0.2397, 0.2694, 0.7496], ["S", "8f", 0.1376, 0.477, 0.4223], ["Cl", "4a", 0, 0, 0], ["O", "8f", 0.0128, 0.4548, 0.3759], ["O", "8f", 0.0397, 0.1017, 0.8151], ["O", "8f", 0.1105, 0.3114, 0.7297], ["O", "8f", 0.1352, 0.345, 0.9499], ["O", "8f", 0.1383, 0.3542, 0.4809], ["O", "8f", 0.154, 0.1425, 0.2725], ["O", "8f", 0.22, 0.0338, 0.3891], ["O", "8f", 0.2291, 0.3709, 0.2096], ["O", "8f", 0.2471, 0.0446, 0.6223]], "relaxed_in": "r²SCAN", "starting_structure": "a calculated one from the Materials Project"}, "ground_state": {"method": "r²SCAN", "program": "our DFT code", "energy_above_hull_meV_per_atom": 0, "magnetic_order": "none"}, "notes_on_the_results": {"notes": ["Aligned by the mean electrostatic potential, HSE06's valence-band top lies 0.85 eV below r²SCAN's, and its conduction-band bottom 0.30 eV above r²SCAN's, whose gap is 6.36 eV with the supercell's settings. Unless it is said below, a deep level stays put while those edges move, so its depth changes by that edge's shift.", "The level (+2/0) takes more than one electron at once (negative U), and there the charge +1 lies 1.42 eV higher.", "At a charge of +2, one H atom nearby moves 1.6 Å away from the site, and then has 1 O at 1.06 Å. At a charge of 0, its nearest H (at first 0.97 Å away) moves about 0.65 Å inwards.", "No run was made at a negative charge, since the search stops where PBEsol shows no level of the defect's own for more electrons, so such a state isn't ruled out.", "With the Fermi level at the conduction-band bottom, Cl on O's site and a distant vacancy of Cl together cost 0.6 eV less, so there this vacancy may turn into such a pair.", "With the Fermi level at the valence-band top, the formation energy is 0.77 eV at a charge of +1. By these runs that charge is never stable.", "Cl₂, H₂ and O₂ are taken as no richer than at 1000 K and 1 bar, and all else is at 0 K. With the Fermi level less than 1.71 eV above the valence-band top its energy is below zero, so it would form until it had pushed the Fermi level back.", "Only the nearest neighbours are listed, so longer bonds may be left out. HSE06 often makes so wide a gap too narrow, by a few tenths of an eV or, in the widest, by over 2 eV, so levels may lie further from one edge or both than is given, and one just inside the true gap may be missed. The edges' error also passes into the formation energies of charged states, and of those with a shallow or localised carrier."]}, "run_times": {"this_property": ["Our DFT code, r²SCAN single point (66 atoms, 16 k-points): 10 s on 16 vCPUs (AMD EPYC).", "Our DFT code, HSE06 single point with band energies (66 atoms, 9 k-points, bands at 1 k-point): 3.3 min on 16 vCPUs (AMD EPYC).", "Our DFT code, r²SCAN single point with band energies (66 atoms, 30 k-points, bands at 4 k-points): 13 s on 16 vCPUs (AMD EPYC).", "Our DFT code, r²SCAN DFPT Γ-point phonons, permittivity and Born charges with their ground state (66 atoms, 16 k-points, further k-points of its own for the field's response): 4.1 min on 16 vCPUs (AMD EPYC).", "pydefect, finite-size charge corrections, 10 runs: 3 to 5 s each on 4 vCPUs, summing to 36 s.", "Its runs, timed or not, include those on the perfect crystal, and any on an element, but not those behind its hull of competing phases."]}}